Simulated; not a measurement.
{"guest": "F", "face": "CsCl-type RuSi(110)", "about": "F on the face and between the atoms under it. That bears on whether it gathers at the face of a growing film of RuSi, or is buried in it. The face was cut from the crystal with a = 2.93 Å, with Ru and Si outermost.", "coverage": "1 F atom in the cell, or 1.4 on each nm²", "method": "Plane-wave PAW DFT in VASP 6.6.1, with its usual datasets at 450 eV. rev-vdW-DF2 made the structures, from the proposals of the learned potential PET-MAD. RPBE, BEEF-vdW and r²SCAN+rVV10 are single points on those, with all lengths scaled to each one's own lattice. The face is an ideal one, in a small cell with no other defect, and energies are electronic unless they say otherwise. The slab is Ru36Si36, 10.4 Å thick with its lowest 24 atoms held, in a cell of 0.73 nm² by 23.9 Å. Its k-mesh is 3×3 for structures and 4×4 shifted for energies, which are extrapolated from a Gaussian smearing of 0.2 eV, and have a dipole correction. The slab's runs have no spin, and each state was tested for a magnet from one start in rev-vdW-DF2. Against rev-vdW-DF2's, lengths are +0.6% in RPBE, +0.3% in BEEF-vdW, -0.6% in r²SCAN+rVV10. A depth is measured from the surface that a ball of radius 4 Å traces as it rolls over the film's nuclei. An atom is on the face where that is negative, shallow down to 2.15 Å, and deep from there to 4.3 Å.", "search": "PET-MAD relaxed 141 starts of the atom, on the face and under it, and found 14 minima that leave the other atoms on their sites. DFT relaxed the lowest few of each zone, and also started in up to three shallow holes where PET-MAD has no minimum. A zone's state is the lowest that ended there. Any structure in which whole planes of the film had slid was set aside, even if lower, since these values are for the unfaulted film. PET-MAD then tried 20 bands between near minima, and 48 pushes of the atom. A top is the highest saddle that DFT converged on the lowest route that was found between two states, and was followed down on both sides. A route may begin at any site on the face whose depth is less than −0.8 Å, since moves along the face are taken to be easier. A lower state or route may exist, and a hop this near the face needn't have the bulk's barrier. Last, as a test, each buried state with a film atom over 0.6 Å off its clean site was shaken at random, by about 0.08 Å an atom, and relaxed again. One such shake can miss an unstable state.", "known_errors": ["Our check against measurements, mostly quoted ones, had only lone atoms in pure metals, with no halogen and only two on a lattice site. It added the interstitials' zero-point energies. For the deepest H's energy against the enthalpy of solution in the bulk, in 14 cases (H), rev-vdW-DF2 was off by a mean 0.11 eV (24% of their mean size), and by 21% in the changes between them, which met our mark. The first figure is 42% in RPBE, 52% in BEEF-vdW and 23% in r²SCAN+rVV10. For the face's state against the deepest, beside the enthalpy of segregation, in 15 cases (C, S, Si and H), rev-vdW-DF2 was off by a mean 0.29 eV (23% of their mean size), and by 56% in the changes between them, which missed our mark. The first figure is 25% in RPBE, 25% in BEEF-vdW and 30% in r²SCAN+rVV10. Those on a lattice site were off by 0.70 eV (50%) and 0.75 eV (79%), against measurements that we had marked beforehand as weak.", "For the barriers against measured ones, most of which are of diffusion in the bulk and were set beside the inner hop's, in 15 cases (C, H, N and O), rev-vdW-DF2 was off by a mean 0.24 eV (18% of their mean size), and by 34% in the changes between them, which missed our mark. The first figure is 17% in RPBE, 19% in BEEF-vdW and 19% in r²SCAN+rVV10.", "In random samples, the differences between a case's states and tops moved by a mean 0.01 eV (1% of their mean size) and at most 0.10 eV, in 174 cases, with two more k-points each way in rev-vdW-DF2. Lone atoms' formation energies then moved by a mean 0.01 eV (1% of their mean size) and at most 0.14 eV, in 171 cases. The Bader charges' grid wasn't tested.", "Our DFT code, a second code with its own datasets, differed on the energies between states and tops by a mean 0.02 eV (1% of their mean size) and at most 0.14 eV, in 122 cases, and in r²SCAN+rVV10 by a mean 0.02 eV (1% of their mean size) and at most 0.15 eV, in 122 cases. It didn't repeat the formation energies.", "On lattice sites, a larger slab moved those differences in rev-vdW-DF2 by a mean 0.11 eV (13% of their mean size) and at most 0.53 eV, in 18 cases, and the formation energies by a mean 0.09 eV (5% of their mean size) and at most 0.59 eV, in 20 cases.", "Between the atoms, a larger slab moved those differences in rev-vdW-DF2 by a mean 0.08 eV (4% of their mean size) and at most 0.37 eV, in 9 cases, and the formation energies by a mean 0.05 eV (4% of their mean size) and at most 0.20 eV, in 9 cases.", "With three times the starts, on the same potential, 1 of 119 states and 1 of 15 tops were new or over 0.05 eV lower."], "states": {"on the face": {"formation_energy_eV": {"from": "HF less ½ H2, in the gas", "rev-vdW-DF2": -0.9, "RPBE": -0.72, "BEEF-vdW": -0.89, "r²SCAN+rVV10": -0.99, "range": "0.27 eV, 31% of their mean size", "signs": "agree"}, "in_rev-vdW-DF2": {"depth_Å": -1.65, "height_over_the_clean_face's_outermost_atoms_Å": 2.23, "nearest_neighbours_Å": {"Si": [1.65]}, "bader_charge_e": -0.85, "largest_move_of_a_film_atom_Å": 0.58, "strain_energy_of_the_film_without_its_guests_on_the_structures_mesh_eV": 0.35, "wavenumbers_cm-1": "94 121 590", "it_and_its_neighbours_Å": "F 0.00 0.00 2.23; Si 0.00 0.00 0.58"}}, "shallow": {"formation_energy_eV": {"from": "HF less ½ H2, in the gas", "rev-vdW-DF2": 4.19, "RPBE": 4.61, "BEEF-vdW": 4.38, "r²SCAN+rVV10": 4.48, "range": "0.42 eV, 10% of their mean size", "signs": "agree"}, "energy_over_that_on_the_face_eV": {"rev-vdW-DF2": 5.09, "RPBE": 5.33, "BEEF-vdW": 5.27, "r²SCAN+rVV10": 5.47, "range": "0.38 eV, 7% of their mean size", "signs": "agree"}, "in_rev-vdW-DF2": {"depth_Å": 2.09, "height_over_the_clean_face's_outermost_atoms_Å": -2.15, "nearest_neighbours_Å": {"Si": [1.64]}, "bader_charge_e": -0.9, "largest_move_of_a_film_atom_Å": 1.26, "strain_energy_of_the_film_without_its_guests_on_the_structures_mesh_eV": 3.55, "wavenumbers_cm-1": "221 294 628", "it_and_its_neighbours_Å": "F 0.00 0.00 -2.15; Si -1.14 -0.54 -1.10"}}, "deep": {"formation_energy_eV": {"from": "HF less ½ H2, in the gas", "rev-vdW-DF2": 4.06, "RPBE": 4.55, "BEEF-vdW": 4.25, "r²SCAN+rVV10": 4.41, "range": "0.49 eV, 11% of their mean size", "signs": "agree"}, "energy_over_that_on_the_face_eV": {"rev-vdW-DF2": 4.97, "RPBE": 5.27, "BEEF-vdW": 5.14, "r²SCAN+rVV10": 5.39, "range": "0.42 eV, 8% of their mean size", "signs": "agree"}, "in_rev-vdW-DF2": {"depth_Å": 2.23, "height_over_the_clean_face's_outermost_atoms_Å": -2.47, "nearest_neighbours_Å": {"Si": [1.64]}, "bader_charge_e": -0.92, "largest_move_of_a_film_atom_Å": 1.1, "strain_energy_of_the_film_without_its_guests_on_the_structures_mesh_eV": 2.87, "wavenumbers_cm-1": "273 292 628", "it_and_its_neighbours_Å": "F 0.00 0.00 -2.47; Si -1.08 -0.29 -1.28"}}}, "barriers": {"rates": "By transition-state theory for one atom, at kT/h over the highest in free energy of the top and the two states, with no tunnelling or count of equivalent paths. Only that atom vibrates, harmonically and as in rev-vdW-DF2, with modes under 50 cm⁻¹ raised to that. At a top it has the two modes across its own motion.", "°C": [200, 300, 400], "from the face to the shallow state": {"route": "PET-MAD's route has 1 saddle.", "inward": {"barrier_eV": {"rev-vdW-DF2": 5.14, "RPBE": 5.37, "BEEF-vdW": 5.31, "r²SCAN+rVV10": 5.51, "range": "0.37 eV, 7% of their mean size"}, "rev-vdW-DF2_zero_point_change_to_the_top_eV": 0.0, "rev-vdW-DF2_prefactor_at_300_°C_per_s": "1.4e+12", "log10_rate_constant_per_s": {"rev-vdW-DF2": [-42.7, -33.1, -26.4], "RPBE": [-45.1, -35.1, -28.1], "BEEF-vdW": [-44.5, -34.6, -27.7], "r²SCAN+rVV10": [-46.6, -36.4, -29.2], "range": [3.9, 3.3, 2.8]}}, "outward": {"barrier_eV": {"rev-vdW-DF2": 0.05, "RPBE": 0.04, "BEEF-vdW": 0.04, "r²SCAN+rVV10": 0.04, "range": "0.01 eV, of values near zero"}, "rev-vdW-DF2_zero_point_change_to_the_top_eV": -0.02, "rev-vdW-DF2_prefactor_at_300_°C_per_s": "5.6e+12", "log10_rate_constant_per_s": {"rev-vdW-DF2": [12.4, 12.5, 12.5], "RPBE": [12.5, 12.6, 12.6], "BEEF-vdW": [12.5, 12.5, 12.6], "r²SCAN+rVV10": [12.4, 12.5, 12.6], "range": [0.1, 0.1, 0.1]}}, "top_in_rev-vdW-DF2": {"depth_Å": 2.02, "height_over_the_clean_face's_outermost_atoms_Å": -2.05, "nearest_neighbours_Å": {"Si": [1.65]}, "bader_charge_e": -0.9, "largest_move_of_a_film_atom_Å": 1.32, "strain_energy_of_the_film_without_its_guests_on_the_structures_mesh_eV": 3.75, "wavenumbers_cm-1": "264 588", "it_and_its_neighbours_Å": "F 0.00 0.00 -2.05; Si -1.15 -0.62 -1.04"}, "minima_on_its_two_sides_in_rev-vdW-DF2": {"outer": {"is": "with one of the film's atoms moved by over 1.5 Å", "depth_Å": 0.91, "eV_against_the_top_on_the_structures_mesh": -0.23}, "inner": {"is": "shallow", "depth_Å": 2.09, "eV_against_the_top_on_the_structures_mesh": -0.07}}}, "from the shallow state to the deep state": {"route": "PET-MAD's route has 1 saddle.", "inward": {"barrier_eV": {"rev-vdW-DF2": 0.04, "RPBE": 0.05, "BEEF-vdW": 0.02, "r²SCAN+rVV10": 0.05, "range": "0.03 eV, of values near zero"}, "rev-vdW-DF2_zero_point_change_to_the_top_eV": -0.01, "rev-vdW-DF2_prefactor_at_300_°C_per_s": "5.3e+12", "log10_rate_constant_per_s": {"rev-vdW-DF2": [12.4, 12.5, 12.6], "RPBE": [12.3, 12.4, 12.4], "BEEF-vdW": [12.7, 12.7, 12.7], "r²SCAN+rVV10": [12.3, 12.4, 12.5], "range": [0.4, 0.3, 0.3]}}, "outward": {"barrier_eV": {"rev-vdW-DF2": 0.16, "RPBE": 0.12, "BEEF-vdW": 0.15, "r²SCAN+rVV10": 0.12, "range": "0.04 eV, 29% of their mean size"}, "rev-vdW-DF2_zero_point_change_to_the_top_eV": -0.02, "rev-vdW-DF2_prefactor_at_300_°C_per_s": "6.1e+12", "log10_rate_constant_per_s": {"rev-vdW-DF2": [11.2, 11.5, 11.7], "RPBE": [11.7, 11.9, 12.1], "BEEF-vdW": [11.4, 11.7, 11.8], "r²SCAN+rVV10": [11.6, 11.9, 12.0], "range": [0.5, 0.4, 0.4]}}, "top_in_rev-vdW-DF2": {"depth_Å": 2.17, "height_over_the_clean_face's_outermost_atoms_Å": -2.3, "nearest_neighbours_Å": {"Si": [1.63]}, "bader_charge_e": -0.91, "largest_move_of_a_film_atom_Å": 1.16, "strain_energy_of_the_film_without_its_guests_on_the_structures_mesh_eV": 3.37, "wavenumbers_cm-1": "280 626", "it_and_its_neighbours_Å": "F 0.00 0.00 -2.30; Si -1.12 -0.46 -1.21"}, "minima_on_its_two_sides_in_rev-vdW-DF2": {"outer": {"is": "shallow", "depth_Å": 2.1, "eV_against_the_top_on_the_structures_mesh": -0.03}, "inner": {"is": "deep", "depth_Å": 2.22, "eV_against_the_top_on_the_structures_mesh": -0.16}}}}, "doubts": ["Some of these results are doubtful; see the notes after them."], "notes_on_the_results": {"doubts": ["The shallow and deep states lie at nearly one depth, on either side of the zones' boundary.", "The shallow state has one of the film's atoms 1.3 Å off its site, so its energy includes that rearrangement.", "The shallow state isn't the lowest that was found. A structure with one of the film's atoms moved by over 1.5 Å lies 0.16 eV lower, in rev-vdW-DF2 on the structures' mesh, and such structures weren't sought for themselves.", "The top before the shallow state is mainly a motion of other atoms than the one that goes in, so its prefactors are rough.", "The top before the deep state is mainly a motion of other atoms than the one that goes in, so its prefactors are rough."]}, "run_times": ["rev-vdW-DF2 single points on a crystal at several volumes in VASP (2 atoms): 370 s on 16 vCPUs (AMD EPYC).", "RPBE single points on a crystal at several volumes in VASP (2 atoms): 31 s on 16 vCPUs (AMD EPYC).", "BEEF-vdW single points on a crystal at several volumes in VASP (2 atoms): 431 s on 16 vCPUs (AMD EPYC).", "r²SCAN+rVV10 single points on a crystal at several volumes in VASP (2 atoms): 89 s on 16 vCPUs (AMD EPYC).", "a search with the learned potential PET-MAD, 8 runs (72 to 73 atoms): 17 to 1,378 s each on 16 vCPUs (AMD EPYC, Intel Xeon).", "rev-vdW-DF2 relaxation of a slab in VASP, with the learned potential PET-MAD choosing the steps, 16 runs (72 to 73 atoms): 583 to 3,991 s each on 16 vCPUs (AMD EPYC, Intel Xeon).", "rev-vdW-DF2 single point on a slab in VASP, with Bader's charges by critic2, 7 runs (72 to 73 atoms): 509 to 933 s each on 16 vCPUs (AMD EPYC, Intel Xeon).", "RPBE, BEEF-vdW and r²SCAN+rVV10 single points on a slab in VASP, 7 runs (72 to 73 atoms): 2,268 to 3,889 s each on 16 vCPUs (AMD EPYC, Intel Xeon).", "rev-vdW-DF2 test for spin in VASP (72 atoms): 4,299 s on 16 vCPUs (AMD EPYC).", "rev-vdW-DF2 test for spin, force constants of a guest, and single point without it in VASP, 6 runs (73 atoms): 2,386 to 4,586 s each on 16 vCPUs (AMD EPYC, Intel Xeon).", "rev-vdW-DF2 search for a saddle in VASP, with the learned potential PET-MAD choosing the steps, 4 runs (73 atoms): 1,648 to 2,234 s each on 16 vCPUs (AMD EPYC, Intel Xeon).", "rev-vdW-DF2 relaxations from a saddle's two sides in VASP, with the learned potential PET-MAD choosing the steps, 3 runs (73 atoms): 1,597 to 3,099 s each on 16 vCPUs (AMD EPYC, Intel Xeon).", "rev-vdW-DF2 band between two minima in VASP, with the learned potential PET-MAD choosing the steps, 2 runs (73 atoms): 17,598 to 22,028 s each on 32 vCPUs (AMD EPYC, Intel Xeon).", "rev-vdW-DF2 relaxation of a molecule, and its single points in four functionals, in VASP, 2 runs (2 atoms): 132 to 278 s each on 16 vCPUs (AMD EPYC, Intel Xeon)."]}